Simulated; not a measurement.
{"formula": "Zr3Ag2", "space_group": "I4/mmm", "property": "optical response and colour of a metal", "method": {"name": "r²SCAN", "program": "dft", "known_error": "In our tests on 21 metals, its reflectance near 633 nm missed the measured one by 4 percentage points in the median, but by 19 to 28 in copper, TiN and AuAl₂, and in an earlier test by 38 in VN."}, "notes": ["The spectrum is that of independent particles, without local fields or spin–orbit coupling. The free electrons' damping isn't calculated, but taken as 0.1 eV. The transitions between bands are smeared by 0.1 eV, and their lifetimes, which would smooth peaks and dips, are left out.", "A reflectance is a flat surface's at normal incidence, and the colour is that of its mirror reflection in daylight. They and ε are means over polarisations. The film is free-standing and has that mean ε, and the sunlight is AM1.5G. The sphere is far smaller than the wavelength, and a value for a range is a mean over photon energy. The dip is the lowest clear local minimum from 390 to 750 nm, and its place is only rough.", "r²SCAN puts the filled d bands of Ag too high, so any transitions from them begin too low, in a true metal by some tenths of an eV.", "The lowest plasmon is taken as the first energy at which ε₁ rises through zero with an ε₂ under 2, or under 5 if that zero is sharp. The strongest peak of energy loss can lie far higher. Over 8 eV ε₁ often grazes zero, so the plasmon can be many eV wide, and another zero could have counted. Its energy hasn't been tested against measurement."], "values": {"unscreened_plasma_energy_of_free_electrons_eV": 4.13, "least_unscreened_plasma_energy_over_polarisations_eV": 2.75, "polarisation_of_plasmon_and_onset": "across c", "lowest_plasmon_eV": 12.47, "interband_onset_eV": null, "reflectance_percent": {"450 nm": 52, "550 nm": 57, "633 nm": 55, "650 nm": 56}, "permittivity_at_633_nm": {"ε1": 1.1, "ε2": 22}, "dip_in_reflectance": {"wavelength_nm": 440, "reflectance_percent": 51}, "interband_ε2": {"0.5 eV": 72, "0.75 eV": 45, "1 eV": 25, "1.25 eV": 22, "1.5 eV": 25, "2 eV": 22, "3 eV": 17, "5 eV": 7.3}, "colour_CIELAB": {"L*": 80, "a*": -2, "b*": 3, "C*": 4}, "sunlight_absorbed_by_an_opaque_piece_percent": 41, "daylight_through_a_10_nm_film_percent": 21, "width_of_hyperbolic_range_eV": 0.0, "absorption_of_a_small_sphere_in_water_um2_per_um3": {"400 to 700 nm": 14, "700 to 1350 nm": 5.4}, "mean_interband_ε2_from_800_to_2500_nm": 34}, "structure": {"cell": {"a": 3.435, "c": 17.472}, "sites": [["Zr", "2a", 0, 0, 0], ["Zr", "4e", 0, 0, 0.3877], ["Ag", "4e", 0, 0, 0.2069]], "relaxed_in": "r²SCAN", "starting_structure": "a guess, made by putting other elements into a known structure and scaling its cell"}, "ground_state": {"method": "r²SCAN", "program": "dft", "energy_above_hull_meV_per_atom": 44, "magnetic_order": "none"}, "notes_on_the_results": {"notes": ["The free electrons' plasma energy is 4.13 eV (4.7 across c and 2.8 along c). The plasmon is given for light polarised across c, where the crystal conducts best. With the transitions between bands, the lowest plasmon lies at 12.47 eV, where that polarisation's ε₁ rises through zero and ε₂, with the free electrons' part, is 1.4.", "For light polarised across c, the ε₂ of the transitions between bands is already over 1 at 0.3 eV, the lowest energy that is looked at, so no onset is given. A clear window, in which it stays under 1 just above the plasmon, is looked for only where the plasmon lies under 5 eV.", "At 633 nm, by axis, ε is −2.3 + 18i across c and 7.9 + 30i along c.", "The absorption of a small sphere of it in water has no strong, clear peak between 0.5 and 5 eV, but rises to 72 μm² per μm³ by 5 eV. The sphere's plasmon needs ε₁ near −3.5 and a small ε₂.", "From 1.01 eV to 2.12 eV, ε₁ is negative for one polarisation and positive for another. But to count as hyperbolic it has to be larger in size than ε₂ in both, and no such range is 0.05 eV wide. Within that stretch it comes nearest at 1.11 eV, where ε is −15 + 27i across c and 7.9 + 14i along c."]}, "run_times": {"this_property": ["r²SCAN single point with independent-particle optics (5 atoms, 675 k-points, 85 bands, k·p interpolation between the k-points): 46 s on 4 vCPUs (AMD EPYC)."]}}